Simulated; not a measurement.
{"material": "amorphous Sb₅₇In₈Te₃₅", "family": "selector and phase-change alloys", "design": {"base": "Sb", "second": "Te", "second_percent": 35, "third": "In", "third_percent": 8, "fourth": null, "fourth_percent": 0}, "nominal_atomic_percent": {"In": 8.0, "Sb": 57.0, "Te": 35.0}, "method": "One cell of this glass, which learned potentials quenched from the melt and DFT then relaxed. One cell's values scatter about the glass's. The melts were cooled under a load, which was chosen to bring six trial glasses near their measured densities. So fast a quench leaves more disorder than a real glass has, and the composition may really crystallise or unmix. The cells were relaxed in r²SCAN+rVV10 at one k-point, without spin, first by VASP and then more tightly by our DFT code, which moved this cell's atoms by up to 1.76 Å. The density, the neighbours, the spectrum and HSE06's levels are our DFT code's, of the cells as it left them. The moduli, the formation energy and any dielectric constant are VASP's, of the cells as VASP had left them. A cell counts as relaxed if no force is over 0.15 eV/Å. A learned potential proposes how the ions follow a strain or a field, and directions in which it slides are pinned. That can leave one cell's modulus a fifth too high. The moduli are Voigt's averages, an upper bound. Neighbours are counted within 0.4 Å of the sum of their covalent radii but not across four-membered rings, and their means are over the atoms. The mean bond length averages each kind of bond's median. The formation energy is from the elements' crystals and molecules, whose runs had their own cutoff and k-meshes, with no correction. The electrons' responses are plain r²SCAN's. The spectrum is our DFT code's, of independent electrons on a 2×2×2 mesh, with the empty bands raised by HSE06's shift. Tauc's line is fitted where α is 100,000 to 400,000 per cm. The index is at 1550 nm, from that spectrum alone. The index leaves out the defects' absorption, below the Tauc gap or under 0.25 eV in r²SCAN. A nearly gapless cell's index can be a fifth from the others'. In plain r²SCAN this cell's gap is 0.56 eV at Γ, but 0.42 eV on the spectrum's mesh, so a gap at Γ overstates its band gap.", "check_against_measurements": {"summary": "Against measurements on chalcogenide films and glasses, this method's mean error, and its root-mean-square error in a change, were: density 3% low and 4% (32 cases, and 1 with no value); Young's modulus 14% low and 20% (32 cases); index 7% high and 11% (18 cases); dielectric constant κ 4% high and 24% (8 cases, and 2 with no value); Tauc gap 22% low and 29% (27 cases). Over amorphous materials of all sorts, they were 1% high and 2% for 50 bond lengths, and 1% high and 13% for 53 coordination numbers. Between like materials the Tauc gap did no better than predicting no change. There were too few cases to judge dielectric constant κ. No formation energy or thermal conductivity was compared. The check didn't have our DFT code's relaxation, spectra and levels, so the errors with those are untested.", "properties": {"density": {"bar": "met", "least_change_taken_as_resolved": "10%"}, "Young's modulus": {"bar": "missed, with an error in a change of 20%, against a bar of 13% and 44% for predicting no change", "least_change_taken_as_resolved": "22%"}, "refractive index": {"bar": "missed, with an error in a change of 11%, against a bar of 3.5% and 22% for predicting no change", "least_change_taken_as_resolved": "13%"}, "mean bond length": {"bar": "missed, with an error in a change of 2.7% among films, against a bar of 2% and 22% for predicting no change", "least_change_taken_as_resolved": "4%"}, "mean coordination number": {"bar": "missed, with an error in a change of 13% (15% among films), against a bar of 10% and 69% for predicting no change", "least_change_taken_as_resolved": "17%"}}, "failed": {"Tauc gap, between like materials": "an error in a change of 29%, against a bar of 9% and 24% for predicting no change"}}, "atoms_in_the_cell": {"In": 8, "Sb": 58, "Te": 36}, "density_g_per_cm3": 5.902, "youngs_modulus_gpa": null, "mean_coordination": 2.922, "mean_bond_length_angstrom": 2.882, "formation_energy_ev_per_atom": 0.023, "refractive_index": 5.09, "tauc_gap_ev": 0.609, "bulk_modulus_gpa": null, "shear_modulus_gpa": null, "hse06_gap_between_levels_at_gamma_ev": 0.773, "failures": ["It gave no response to a field. As VASP had left it, its gap in r²SCAN is under 0.25 eV, which is too narrow for a finite field."], "structure_from_the_learned_potential": {"cubic_cell_side_angstrom": 14.93, "positions_angstrom": {"In": [[6.344, 6.25, 9.27], [9.311, 1.691, 2.366], [1.906, 6.42, 8.833], [3.588, 14.13, 7.91], [7.983, 7.472, 11.166], [6.674, 11.363, 0.01], [6.277, 2.438, 8.074], [11.949, 14.22, 14.02]], "Sb": [[7.83, 9.808, 8.37], [11.707, 14.112, 5.351], [6.5, 11.915, 9.951], [1.7, 8.752, 3.955], [5.06, 7.787, 4.785], [3.486, 6.798, 12.902], [3.388, 9.312, 11.061], [12.252, 1.895, 6.228], [7.685, 13.374, 3.912], [14.501, 13.592, 6.272], [9.46, 7.508, 6.707], [2.372, 10.954, 5.728], [13.363, 13.046, 10.268], [2.387, 10.176, 1.512], [10.001, 9.317, 10.402], [14.434, 6.123, 11.788], [9.159, 12.641, 10.687], [7.842, 4.247, 4.616], [4.632, 5.772, 2.028], [0.866, 13.373, 11.763], [0.707, 10.409, 12.926], [11.937, 6.185, 8.541], [6.898, 6.249, 6.407], [4.612, 13.658, 12.014], [10.978, 5.749, 14.33], [10.315, 8.148, 4.024], [9.081, 10.71, 12.89], [11.633, 11.397, 13.915], [8.319, 0.421, 11.207], [5.614, 14.668, 1.882], [11.899, 2.739, 11.224], [13.02, 10.434, 11.631], [1.525, 2.365, 6.926], [10.866, 4.893, 6.202], [14.623, 11.44, 8.179], [7.78, 5.694, 2.158], [1.456, 3.981, 0.409], [2.48, 12.53, 3.302], [7.702, 3.555, 12.329], [2.503, 0.017, 5.404], [5.214, 10.468, 5.877], [13.826, 7.74, 6.944], [4.194, 4.338, 14.468], [9.771, 4.751, 10.673], [7.175, 8.428, 2.891], [1.027, 1.313, 11.689], [2.856, 14.688, 0.608], [8.984, 3.558, 8.154], [5.283, 0.492, 4.689], [14.525, 12.749, 3.325], [10.886, 10.943, 4.756], [11.528, 9.389, 1.288], [8.617, 11.804, 6.383], [3.568, 1.268, 13.12], [14.208, 0.928, 8.087], [5.228, 3.262, 3.937], [13.172, 2.32, 1.729], [10.675, 13.135, 7.902]], "Te": [[3.696, 11.851, 13.978], [14.677, 14.869, 14.134], [13.791, 4.203, 9.412], [14.701, 11.042, 0.611], [5.112, 8.416, 0.866], [6.766, 2.266, 1.228], [10.926, 3.991, 2.259], [14.057, 10.078, 4.109], [4.366, 3.984, 6.625], [0.176, 8.385, 9.926], [2.624, 12.008, 9.508], [7.124, 6.063, 13.478], [2.282, 2.019, 2.26], [10.236, 1.136, 8.84], [11.821, 7.414, 12.171], [6.849, 14.283, 13.582], [9.256, 8.305, 0.084], [0.989, 7.577, 14.052], [4.181, 8.096, 8.597], [9.538, 11.956, 2.249], [0.879, 5.759, 6.37], [11.555, 14.856, 1.89], [8.984, 0.925, 5.05], [2.871, 1.599, 9.351], [10.103, 1.282, 13.279], [11.9, 10.455, 7.638], [5.532, 3.731, 10.53], [14.319, 2.196, 4.32], [5.583, 11.395, 3.23], [2.238, 4.852, 11.181], [6.423, 14.527, 8.075], [13.009, 6.989, 0.915], [12.769, 6.717, 4.459], [1.686, 5.773, 2.567], [6.091, 9.712, 11.89], [13.173, 3.87, 13.546]]}}, "structure_relaxed_by_dft": {"cubic_cell_side_angstrom": 15.238, "positions_angstrom": {"In": [[6.489, 6.331, 9.604], [9.726, 1.458, 2.497], [1.725, 6.271, 9.006], [3.748, 14.748, 8.142], [7.884, 7.876, 11.499], [6.829, 11.652, 0.138], [6.569, 2.533, 8.418], [12.317, 14.584, 14.148]], "Sb": [[7.908, 10.084, 8.356], [11.725, 14.557, 5.058], [6.602, 12.073, 10.035], [1.348, 8.747, 3.797], [5.161, 7.741, 5.169], [3.314, 7.1, 12.984], [3.159, 9.278, 11.029], [12.959, 1.846, 5.737], [7.597, 13.332, 4.596], [14.877, 13.702, 6.74], [9.683, 7.55, 6.915], [2.173, 10.646, 5.825], [14.023, 13.162, 10.619], [2.335, 10.507, 1.696], [9.979, 9.445, 10.406], [14.46, 6.155, 12.083], [9.349, 12.995, 10.485], [7.966, 4.324, 4.673], [4.57, 6.013, 2.271], [1.245, 13.632, 12.005], [0.718, 10.505, 13.316], [12.327, 6.322, 8.707], [7.119, 6.237, 6.665], [4.868, 14.017, 12.371], [11.156, 6.516, 14.963], [10.37, 8.27, 4.222], [9.191, 11.208, 12.682], [11.756, 11.805, 13.794], [8.611, 0.393, 11.344], [5.729, 14.904, 1.894], [12.057, 2.81, 11.43], [13.443, 10.615, 11.856], [1.608, 2.436, 7.021], [11.111, 5.04, 6.432], [0.133, 11.525, 8.537], [7.478, 5.802, 2.25], [1.243, 3.97, 15.111], [2.433, 12.635, 3.7], [7.954, 3.726, 12.634], [2.606, 0.056, 5.581], [5.021, 10.381, 6.3], [14.134, 7.879, 6.971], [4.134, 4.381, 15.193], [9.973, 4.828, 10.877], [7.168, 8.52, 3.183], [1.098, 1.257, 11.991], [3.095, 15.042, 0.603], [9.296, 3.536, 8.394], [5.302, 0.551, 4.666], [14.773, 13.03, 3.879], [11.009, 11.054, 4.873], [11.652, 10.34, 1.061], [9.177, 12.183, 6.821], [3.703, 1.253, 13.394], [14.547, 1.029, 7.998], [5.31, 3.378, 4.222], [13.558, 2.583, 1.639], [12.12, 13.544, 7.747]], "Te": [[3.866, 12.378, 14.429], [15.06, 15.094, 14.328], [14.099, 4.324, 9.628], [15.189, 11.52, 0.56], [5.352, 8.476, 0.978], [7.159, 2.064, 1.435], [11.269, 3.831, 2.678], [14.194, 10.239, 4.109], [4.607, 3.95, 6.909], [0.263, 8.454, 10.082], [2.821, 12.482, 9.546], [7.464, 6.251, 13.783], [2.834, 2.545, 1.756], [10.575, 1.134, 8.974], [11.965, 7.619, 12.496], [7.224, 14.562, 13.781], [9.442, 8.824, 0.193], [0.86, 7.773, 14.311], [4.137, 7.884, 8.762], [9.384, 12.212, 2.686], [0.863, 5.875, 6.386], [11.956, 15.114, 1.685], [9.303, 0.732, 5.233], [2.865, 1.846, 9.539], [10.392, 1.261, 13.419], [12.398, 10.681, 7.827], [5.73, 3.766, 10.873], [15.061, 1.571, 3.899], [5.544, 11.409, 3.759], [2.241, 4.979, 11.495], [6.574, 14.972, 8.247], [13.256, 8.021, 1.004], [12.861, 6.898, 4.564], [15.098, 5.273, 1.903], [5.964, 10.041, 12.078], [13.162, 4.116, 13.777]]}}, "structure_as_vasp_had_left_it": {"cubic_cell_side_angstrom": 15.193, "positions_angstrom": {"In": [[6.488, 6.327, 9.508], [9.571, 1.54, 2.443], [1.776, 6.227, 8.94], [3.753, 14.524, 8.046], [7.834, 7.879, 11.424], [6.503, 11.44, 15.163], [6.492, 2.479, 8.341], [12.224, 14.489, 14.273]], "Sb": [[7.803, 10.15, 8.487], [11.716, 14.521, 5.453], [6.491, 12.163, 10.194], [1.407, 8.787, 3.863], [5.191, 7.731, 4.95], [3.393, 6.953, 12.902], [3.083, 9.264, 10.865], [12.662, 1.906, 6.319], [7.637, 13.523, 4.065], [14.49, 13.673, 6.481], [9.579, 7.59, 6.933], [2.317, 10.816, 5.785], [13.787, 13.259, 10.411], [2.402, 10.353, 1.581], [9.961, 9.508, 10.47], [14.557, 6.112, 12.012], [9.252, 12.937, 10.76], [8.054, 4.32, 4.619], [4.662, 5.798, 2.153], [1.044, 13.531, 11.95], [0.72, 10.463, 13.148], [12.26, 6.312, 8.673], [7.038, 6.2, 6.551], [4.884, 14.291, 12.356], [11.158, 6.307, 14.707], [10.365, 8.31, 4.26], [9.141, 11.025, 12.91], [11.758, 11.693, 13.846], [8.611, 0.446, 11.545], [5.648, 14.881, 1.956], [12.094, 2.883, 11.421], [13.352, 10.681, 11.718], [1.691, 2.358, 7.125], [11.006, 5.047, 6.398], [15.139, 11.609, 8.333], [7.671, 5.694, 2.114], [1.458, 4.238, 0.279], [2.621, 12.589, 3.515], [7.992, 3.764, 12.585], [2.58, 0.052, 5.511], [5.168, 10.392, 6.142], [14.109, 7.815, 6.934], [4.251, 4.572, 14.719], [10.004, 4.923, 10.828], [7.28, 8.415, 2.99], [1.109, 1.243, 12.027], [2.877, 15.044, 0.784], [9.227, 3.589, 8.366], [5.309, 0.479, 4.763], [14.95, 13.086, 3.688], [11.031, 11.096, 4.873], [11.821, 10.011, 1.118], [8.829, 12.079, 6.552], [3.571, 1.425, 13.624], [14.641, 0.822, 8.11], [5.447, 3.239, 4.04], [13.382, 2.151, 1.779], [11.015, 13.32, 8.021]], "Te": [[3.667, 12.487, 14.105], [15.008, 15.003, 14.352], [14.059, 4.295, 9.539], [15.158, 11.373, 0.477], [5.234, 8.41, 0.977], [6.952, 2.136, 1.357], [11.184, 3.846, 2.318], [14.197, 10.34, 4.012], [4.608, 3.926, 6.767], [0.313, 8.466, 9.97], [2.724, 12.348, 9.581], [7.451, 6.28, 13.745], [2.357, 2.334, 2.143], [10.521, 1.203, 9.026], [12.043, 7.578, 12.331], [7.211, 14.489, 13.897], [9.527, 8.694, 0.113], [0.965, 7.65, 14.206], [4.153, 7.891, 8.618], [9.51, 12.14, 2.406], [0.827, 5.781, 6.359], [11.807, 14.9, 1.911], [9.179, 0.854, 5.168], [2.978, 1.649, 9.586], [10.43, 1.369, 13.547], [12.226, 10.682, 7.727], [5.753, 3.76, 10.832], [14.669, 1.885, 4.285], [5.69, 11.383, 3.57], [2.251, 4.842, 11.407], [6.601, 14.846, 8.228], [13.278, 7.6, 0.926], [12.873, 6.956, 4.475], [1.368, 5.902, 2.534], [5.908, 10.006, 12.108], [13.348, 4.077, 13.746]]}}, "notes_on_the_results": {"why_null": "Values of youngs_modulus_gpa, bulk_modulus_gpa and shear_modulus_gpa that aren't known to be sound are left out."}, "run_times": ["melt and quench on a learned NEP in LAMMPS, and an anneal on PET-MAD-S 1.6, 6 runs (98 to 102 atoms): 681 to 1,053 s each on 4 vCPUs (Intel Xeon).", "r²SCAN+rVV10 relaxation in our DFT code, 5 runs (98 to 102 atoms): 76 to 434 s each on 8 vCPUs (AMD EPYC, Intel Xeon).", "r²SCAN optical spectrum and HSE06 levels in our DFT code, 5 runs (98 to 102 atoms): 113 to 304 s each on 16 vCPUs (AMD EPYC)."]}